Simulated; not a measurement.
{"formula": "Fe2GeSi", "space_group": "P4/mmm", "property": "band gap", "method": {"name": "HSE06, without phonons or spin–orbit coupling", "program": "dft", "known_error": "In our tests HSE06 closed several narrow gaps, of up to 0.3 eV, and an optical one of 0.75 eV. A zero can also be false where the real crystal has a lower symmetry."}, "notes": ["The remaining notes are on the crystal's structure and ground state.", "r²SCAN puts the magnetic metals Cr, Fe and Co too low in energy beside many of their compounds, so one that has been made can seem unstable, most of all where that element is among its competing phases."], "structure": {"cell": {"a": 2.789, "c": 5.61}, "sites": [["Fe", "2g", 0, 0, 0.2593], ["Ge", "1c", 0.5, 0.5, 0], ["Si", "1d", 0.5, 0.5, 0.5]], "relaxed_in": "r²SCAN", "starting_structure": "a calculated one from the Alexandria database"}, "values": {"band_gap_eV": 0.0}, "ground_state": {"method": "r²SCAN", "program": "dft", "energy_above_hull_meV_per_atom": 231, "band_gap_eV": 0.0, "magnetic_order": "none"}, "run_times": {"this_property": ["HSE06 single point with band energies (4 atoms, 432 k-points, bands at 12 k-points): 97 s on 16 vCPUs (AMD EPYC)."]}}